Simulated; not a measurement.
{"formula": "Sr5Pb3ZnO12", "space_group": "P-62m", "property": "relaxed structure and formation energy", "method": {"name": "r²SCAN", "program": "dft", "known_error": "On oxides and halides in our tests, it missed measured formation enthalpies by 0.07 eV per atom and volumes by 1% on average. Its competing phases and elements may have used any of our builds. Put on one zero, their energies agreed within 0.13 meV per atom in nine of ten, but about one magnetic run in fifty ended in another state."}, "notes": ["A learned potential took the relaxation's first steps, and DFT finished it. No distortion of lower symmetry was looked for, except any that an order of spins or orbitals brings, so the crystal may be unstable against one.", "The values with spin–orbit coupling rest on a further run, with no atom moved. All the others leave it out. In our tests on four compounds of Pb, formation energies lay 0.12 eV per atom below measured enthalpies on average without the coupling, and 0.03 below with it.", "The hull is built from a list of measured and predicted phases of these elements, in the same method. Most of those were relaxed by a learned potential and then loosely by DFT, which in a few left the potential's cell as it was.", "Without spin–orbit coupling, which lowers free atoms of Tl, Pb, Bi and Po, the cohesive energy is too high.", "A label such as Sr1 counts that element's sites, in the structure's order.", "The formation energy is relative to fcc Sr (ferromagnetic in r²SCAN, unlike the real metal; the moments lower that metal by about 8 meV per Sr atom), fcc Pb, hcp Zn and O₂ molecules.", "The gap of an oxide of Zn, Cd, In or tetravalent Sn in r²SCAN is often half the real one."], "structure": {"cell": {"a": 10.207, "c": 3.534}, "sites": [["Sr", "2c", "1/3", "2/3", 0], ["Sr", "3f", 0.3019, 0, 0], ["Pb", "3g", 0.662, 0, 0.5], ["Zn", "1a", 0, 0, 0], ["O", "3f", 0.5358, 0, 0], ["O", "3f", 0.8183, 0, 0], ["O", "6k", 0.2057, 0.4432, 0.5]], "relaxed_in": "r²SCAN", "before_relaxation": {"source": "a calculated one from the Alexandria database", "space_group": "P-62m", "cell": {"a": 10.331, "c": 3.579}, "sites": [["Sr", "2c", "1/3", "2/3", 0], ["Sr", "3f", 0.3027, 0, 0], ["Pb", "3g", 0.6629, 0, 0.5], ["Zn", "1a", 0, 0, 0], ["O", "3f", 0.5355, 0, 0], ["O", "3f", 0.8178, 0, 0], ["O", "6k", 0.205, 0.4435, 0.5]]}}, "values": {"formation_energy_eV_per_atom": -2.125, "energy_above_hull_meV_per_atom": 6, "cohesive_energy_eV_per_atom": 4.65, "band_gap_eV": 1.75, "gap_is_direct": false, "least_direct_gap_eV": 1.87, "density_g_per_cm3": 6.86, "volume_Å3_per_atom": 15.18, "magnetic_order": "none", "formation_energy_with_spin_orbit_eV_per_atom": -2.091, "band_gap_with_spin_orbit_eV": 1.74, "least_direct_gap_with_spin_orbit_eV": 1.88, "dimensions_of_bonding": 3, "is_polar": false, "nearest_neighbours_Å": {"Zn–O": 1.85, "Pb–O": 2.1, "Sr–O": 2.39}, "neighbours": {"Sr1": "9 O (6 at 2.66 and 3 at 2.97 Å)", "Sr2": "7 O (1 at 2.39, 4 at 2.57 and 2 at 2.69 Å)", "Pb": "6 O (2 at 2.10, 2 at 2.19 and 2 at 2.38 Å) [PbO₆ octahedron, uneven bonds, angles 78 to 108°]", "Zn": "3 O at 1.85 Å [ZnO₃ trigonal plane]", "O1": "2 Pb at 2.19 Å and 3 Sr (1 at 2.39 and 2 at 2.97 Å)", "O2": "1 Zn at 1.85 Å, 2 Pb at 2.38 Å and 2 Sr at 2.69 Å", "O3": "1 Pb at 2.10 Å and 4 Sr (2 at 2.57 and 2 at 2.66 Å)"}, "shortest_distances_of_other_pairs_Å": {"Sr–Zn": 3.08, "Sr–Sr": 3.53, "Pb–Pb": 3.53, "Zn–Zn": 3.53, "Sr–Pb": 3.73, "Pb–Zn": 3.88}, "lowest_mixture_of_other_formulas": [{"formula": "Sr2PbO4", "space_group": "Pbam", "share_of_atoms": 0.667, "formation_energy_eV_per_atom": -2.272, "structure_is_from": "the Materials Project"}, {"formula": "SrPbO3", "space_group": "Pnma", "share_of_atoms": 0.238, "formation_energy_eV_per_atom": -1.933, "structure_is_from": "the Materials Project"}, {"formula": "ZnO", "space_group": "P6_3mc", "share_of_atoms": 0.095, "formation_energy_eV_per_atom": -1.636, "structure_is_from": "the Materials Project"}], "energy_above_that_mixture_meV_per_atom": 6}, "notes_on_the_results": {"notes": ["Through its 9 O, Sr1 shares faces with 5 Sr, edges with 6 Pb, and corners with 9 Sr. Through its 7 O, Sr2 shares faces with 2 Sr, edges with 2 Sr, 4 Pb and 1 Zn, and corners with 6 Sr and 2 Pb. Through its 6 O, Pb shares edges with 8 Sr and 2 Pb, and corners with 2 Sr and 2 Zn. Through its 3 O, Zn shares edges with 3 Sr, and corners with 6 Pb.", "No other structure of this formula was found to lie lower.", "No moments survive from a start with parallel spins.", "The band gap is indirect, from A to Γ. The least direct gap lies at Γ."]}, "run_times": {"relaxation_and_ground_state": ["The learned potential PET-MAD, first guess at the structure, which DFT may not use (21 atoms): 9 s on 4 vCPUs (AMD EPYC).", "r²SCAN single point, 3 runs (21 atoms): from 17 s (24 k-points) to 40 s (176 k-points) on 4 vCPUs (Intel Xeon), summing to 94 s.", "r²SCAN relaxation (21 atoms, 63 k-points, 5 steps): 15 s on 16 vCPUs (Intel Xeon).", "r²SCAN single point with band energies (21 atoms, 63 k-points, bands at 37 k-points): 7 s on 16 vCPUs (AMD EPYC).", "r²SCAN single point with band energies (21 atoms, 63 k-points, bands at 22 k-points): 56 s on 4 vCPUs (Intel Xeon).", "r²SCAN+SOC single point with band energies (21 atoms, 24 k-points, bands at 9 k-points): 22 s on 16 vCPUs (Intel Xeon).", "Together these used 22 vCPU-minutes."]}}